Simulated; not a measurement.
{"formula": "HoCo4B4", "space_group": "P4_2/nmc", "property": "electric field gradients and quadrupole couplings", "method": {"name": "r²SCAN", "program": "our DFT code", "known_error": "In our tests on 74 crystals, none a known magnet or with a U, 83 quadrupole couplings lay typically 10% from the measured ones, but small ones can be far off, and in four salts with nearly degenerate d orbitals Fe's Mössbauer splittings were mostly 1.6 to 3 times too large."}, "notes": ["The gradients are for atoms at rest. Vzz is the tensor's principal value of largest size. A coupling is the size of eQVzz/h, for the isotope's tabulated quadrupole moment Q (Stone, IAEA, INDC(NDS)-0833, 2021).", "The gradients are those of the magnetic state, whose order, uneven filling of the orbitals or slight distortion can give a site a gradient or an asymmetry that the structure's symmetry forbids. Where it makes a site's atoms differ, the largest is given. An NQR line leaves out the hyperfine field of that order, which would split it.", "In our tests on five metals of lanthanides with 4f in the core, each relaxed in both codes, our DFT code's and VASP's gradients at atoms other than the lanthanide and Pt differed by up to a quarter, and small ones and their asymmetries by more.", "Any hyperfine field from the 4f moments of Ho is left out.", "The remaining notes are on the crystal's structure and ground state.", "A real form can lie above another if it is made at high pressure or temperature. DFT can also misrank two forms, as r²SCAN puts rutile above anatase, and hcp Co above bcc.", "Ho is calculated as trivalent, with its 4f electrons held in the core, so their moment and levels are left out. Its PAW file is pslibrary's, regenerated with an added f projector that was set by agreement with VASP.", "r²SCAN puts the magnetic metals Cr, Fe and Co too low in energy beside many of their compounds, so one that has been made can seem unstable, most of all where that element is among its competing phases.", "r²SCAN can give a metal moments that are too large, or that the real one lacks, and can choose the wrong order."], "caution": "Some of these results are doubtful; see the notes after them.", "structure": {"origin_choice": 2, "cell": {"a": 4.982, "c": 6.907}, "sites": [["Ho", "2a", 0.75, 0.25, 0.75], ["Co", "8g", 0.25, 0.5044, 0.6153], ["B", "8g", 0.25, 0.0743, 0.9099]], "relaxed_in": "r²SCAN", "starting_structure": "a calculated one from the Materials Project"}, "values": {"sites": {"Ho": {"Vzz_1e21_V_per_m2": null}, "Co": {"Vzz_1e21_V_per_m2": -1.92, "asymmetry": 0.37, "isotope": "59Co", "quadrupole_coupling_size_MHz": 19.5, "highest_NQR_line_MHz": 4.13}, "B": {"Vzz_1e21_V_per_m2": -0.54, "asymmetry": 0.44, "Vzz_axis": "at 29° to its shortest bond (to B)", "isotope": "11B", "quadrupole_coupling_size_MHz": 0.534, "highest_NQR_line_MHz": 0.276}}}, "ground_state": {"method": "r²SCAN", "program": "our DFT code", "energy_above_hull_meV_per_atom": 8, "magnetic_order_without_4f_moments": "antiferromagnetic", "kind_of_order_is_decided_in_this_method": false}, "notes_on_the_results": {"notes": ["In 10²¹ V/m², Vzz comes out as −8.67 (asymmetry 0.00) at Ho. That isn't given as a value, since the 4f electrons are frozen as a round shell, which leaves out their own gradient.", "By Löwdin's projections, B's p orbital along the axis of Vzz holds 0.94 electrons, and the two across it 0.90 each on average. These counts move charge from anions to cations, so they compare only between sites with like neighbours, and to about 0.03 electron. In our tests an imbalance of under 0.2 electron followed the gradient poorly.", "At Co, a coarser mesh of k-points may change the gradient by up to a quarter, or by 0.04 × 10²¹ V/m² where it is small.", "The remaining notes are on the crystal's structure and ground state.", "The crystal lies 8 meV per atom above another structure of this formula, one built by analogy with a form of SmCo₄B₄, in space group P4_2/n.", "The magnetic order is undecided, since the lowest states are too close to rank with confidence.", "In its magnetic order, a distortion shifts atoms by up to 0.01 Å, which is averaged out in the structure that is given."]}, "run_times": {"this_property": ["Our DFT code, r²SCAN single point with electric field gradients, 2 runs (36 atoms, spin-polarised): 27 s (144 k-points) and 42 s (288 k-points) on 16 vCPUs (AMD EPYC).", "Our DFT code, r²SCAN single point (36 atoms, 256 k-points, spin-polarised): 93 s on 16 vCPUs (AMD EPYC).", "Together these used 43 vCPU-minutes."]}}